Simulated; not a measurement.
{"formula": "InHf3N2", "space_group": "P6_3/mmc", "property": "optical response and colour of a metal", "method": {"name": "r²SCAN", "program": "dft", "known_error": "In our tests on 21 metals, its reflectance near 633 nm missed the measured one by 4 percentage points in the median, but by 19 to 28 in copper, TiN and AuAl₂, and in an earlier test by 38 in VN."}, "notes": ["The spectrum is that of independent particles, without local fields or spin–orbit coupling. The free electrons' damping isn't calculated, but taken as 0.1 eV. The transitions between bands are smeared by 0.1 eV, and their lifetimes, which would smooth peaks and dips, are left out.", "A reflectance is a flat surface's at normal incidence, and the colour is that of its mirror reflection in daylight. They and ε are means over polarisations. The film is free-standing and has that mean ε, and the sunlight is AM1.5G. The sphere is far smaller than the wavelength, and a value for a range is a mean over photon energy.", "The lowest plasmon is taken as the first energy at which ε₁ rises through zero with an ε₂ under 2, or under 5 if that zero is sharp. The strongest peak of energy loss can lie far higher. Over 8 eV ε₁ often grazes zero, so the plasmon can be many eV wide, and another zero could have counted. Its energy hasn't been tested against measurement."], "structure": {"cell": {"a": 3.201, "c": 20.257}, "sites": [["In", "2b", 0, 0, 0.25], ["Hf", "2a", 0, 0, 0], ["Hf", "4f", "1/3", "2/3", 0.1287], ["N", "4f", "1/3", "2/3", 0.5632]], "relaxed_in": "r²SCAN", "starting_structure": "a calculated one from the Open Quantum Materials Database"}, "values": {"unscreened_plasma_energy_of_free_electrons_eV": 3.04, "polarisation_of_plasmon_and_onset": "none, as they are those of the mean ε", "lowest_plasmon_eV": 15.11, "interband_onset_eV": null, "reflectance_percent": {"450 nm": 51, "550 nm": 62, "633 nm": 62, "650 nm": 62}, "permittivity_at_633_nm": {"ε1": -2.9, "ε2": 29}, "interband_ε2": {"0.5 eV": 42, "0.75 eV": 35, "1 eV": 29, "1.25 eV": 30, "1.5 eV": 36, "2 eV": 29, "3 eV": 13, "5 eV": 6.1}, "plasmonic_quality_−ε1/ε2_at_633_nm": 0.1, "colour_CIELAB": {"L*": 82, "a*": -1, "b*": 9, "C*": 9}, "sunlight_absorbed_by_an_opaque_piece_percent": 42, "daylight_through_a_10_nm_film_percent": 21, "width_of_hyperbolic_range_eV": 0.0, "absorption_of_a_small_sphere_in_water_um2_per_um3": {"400 to 700 nm": 16, "700 to 1350 nm": 3.8}, "mean_interband_ε2_from_800_to_2500_nm": 33}, "ground_state": {"method": "r²SCAN", "program": "dft", "energy_above_hull_meV_per_atom": 27, "magnetic_order": "none"}, "notes_on_the_results": {"notes": ["The free electrons' plasma energy is 3.04 eV (3.1 across c and 3.0 along c). The mean ε₁ first rises through zero at 0.59 eV, but with an ε₂ of 44 that is too damped to count as a plasmon. The lowest zero that is sharp, or has little loss, is the plasmon at 15.11 eV.", "Up to 8 eV, the mean ε₂ of the transitions between bands has a local peak of 35 at 1.5 eV. It is already over 1 at 0.3 eV, the lowest energy that is looked at, so no onset is given. A clear window, in which it stays under 1 just above the plasmon, is looked for only where the plasmon lies under 5 eV.", "At 633 nm, by axis, ε is −6.3 + 27i across c and 3.8 + 33i along c. Depending on the polarisation, it reflects 63% across c and 60% along c, a contrast of 3 points.", "The absorption of a small sphere of it in water has no strong, clear peak between 0.5 and 5 eV, but rises to 61 μm² per μm³ by 5 eV. The sphere's plasmon needs ε₁ near −3.5 and a small ε₂.", "From 3.75 eV to 4.71 eV, ε₁ is negative for one polarisation and positive for another, and that is the widest of several such stretches. But to count as hyperbolic it has to be larger in size than ε₂ in both, and no such range is 0.05 eV wide. Within that stretch it comes nearest at 3.87 eV, where ε is −1.7 + 8.1i across c and 1.1 + 5.3i along c."]}, "run_times": {"this_property": ["r²SCAN single point with independent-particle optics (12 atoms, 588 k-points, 85 empty bands): 71 min on 4 vCPUs (AMD EPYC)."]}}